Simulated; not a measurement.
{"host": "amorphous Ti₄₂Si₈N₅₀", "what": "The cells of an amorphous conductor, as hosts for diffusing guests.", "lab_check": "Only four hosts' densities were compared with measured ones, and with no pass mark. The main method's was 3% under that of Ta–Si–N (from Pokela et al.'s atomic density, 1991), 7% over that of Ni–P (Ogi et al., 2002), 0.2% under that of CuZr (as quoted in arXiv:2508.11989), and 3% under that of Pd₄Si (as quoted by Rodríguez et al., 2022).", "method": "Plane-wave PAW r²SCAN, with a Gaussian smearing of 0.1 eV. The lattices and values are on a shifted 2×2×2 mesh, and the atoms were last relaxed at the one k-point (¼, ¼, ¼). PBEsol's and RPBE's densities only scale those cells to the same pressure. The states at the Fermi level are a mean over 0.5 eV, of both spins. Neighbours lie within 0.45 Å of the sum of the two covalent radii.", "cells": "3 periodic cells with no surface, chosen from four or five for a low energy and no strong Bragg peak, though so small a cell can be partly ordered or demixed. Learned potentials quenched them from the melt (NEP89, under 1 GPa, at about 100 and 400 K/ps; PET-MAD-S 1.6 at about 200 K/ps), with springs to keep hot anions from pairing. The learned PET-MAD-S 1.6 annealed each briefly and kept whichever of 560 or more local disturbances, swaps of unlike atoms among them, lowered it, and r²SCAN relaxed it to about zero stress. Such a glass can still settle further, and a deposited film can be more porous, less pure or crystalline.", "atoms_in_a_cell": {"N": 60, "Si": 10, "Ti": 50}, "in_r²SCAN_without_spin": {"density_g_cm3": 4.37, "one_cell's_rough_bulk_modulus_GPa": 180, "states_at_the_Fermi_level_per_eV_and_atom": 0.34, "mean_Bader_charges_e": {"N": -1.82, "Si": 1.97, "Ti": 1.79}}, "density_g_cm3": {"r²SCAN": 4.37, "PBEsol": 4.43, "RPBE": 4.23}, "neighbours_in_r²SCAN": {"Si around N": {"count": 0.48, "mean_Å": 1.76}, "Ti around N": {"count": 4.3, "mean_Å": 2.11}, "N around Si": {"count": 2.9, "mean_Å": 1.76}, "Si around Si": {"count": 0.47, "mean_Å": 2.42}, "Ti around Si": {"count": 4.03, "mean_Å": 2.84}, "N around Ti": {"count": 5.16, "mean_Å": 2.11}, "Si around Ti": {"count": 0.81, "mean_Å": 2.84}, "Ti around Ti": {"count": 8.75, "mean_Å": 3.08}}, "cells_in_r²SCAN_Å": [{"lattice": [[10.881, 0.188, 0.086], [0.185, 11.195, 0.284], [0.083, 0.284, 10.917]], "atoms": "N 5.32 5.39 2.43; N 5.86 2.87 0.96; N 9.99 1.44 8.59; N 9.01 7.82 8.56; N 10.84 7.63 3.17; N 4.69 1.89 9.70; N 4.77 4.47 9.22; N 8.20 5.06 9.47; N 4.05 2.03 6.65; N 5.36 8.16 1.68; N 9.81 4.87 4.10; N 2.75 7.61 5.76; N 2.17 4.53 7.17; N 3.88 0.52 1.69; N 4.59 9.47 10.28; N 0.24 8.93 5.22; N 10.56 3.79 10.58; N 7.56 9.58 2.60; N 4.33 4.11 4.46; N 10.11 10.32 1.76; N 2.02 9.39 2.28; N 7.21 2.28 8.70; N 6.97 10.75 8.56; N 5.68 6.77 4.98; N 0.18 3.04 2.28; N 8.48 1.49 0.16; N 1.09 8.63 8.04; N 3.01 0.90 4.25; N 3.44 7.14 8.69; N 10.08 4.06 7.42; N 10.08 6.99 0.69; N 9.16 1.81 5.70; N 0.34 5.97 9.12; N 2.33 3.48 9.93; N 6.53 0.96 6.14; N 6.70 3.93 6.54; N 0.98 2.63 5.20; N 9.33 10.35 7.42; N 7.15 4.43 4.05; N 3.00 3.34 1.73; N 6.16 8.56 6.80; N 3.78 9.97 6.94; N 0.96 0.74 0.11; N 10.90 6.70 6.33; N 5.74 1.53 3.69; N 8.11 6.99 3.15; N 3.12 6.52 1.57; N 4.91 9.70 4.09; N 6.23 10.84 0.72; N 10.25 10.00 10.17; N 0.27 0.40 3.72; N 1.73 8.30 10.83; N 8.20 6.28 6.16; N 5.61 6.45 10.68; N 8.30 4.57 1.57; N 6.16 6.32 8.06; N 7.43 8.68 10.57; N 1.01 0.20 6.33; N 1.68 5.06 4.12; N 8.55 1.87 2.85; Si 4.78 6.21 9.13; Si 5.99 9.12 0.34; Si 4.86 6.54 1.30; Si 1.88 0.47 9.54; Si 6.62 6.90 6.48; Si 0.39 4.66 2.92; Si 5.62 5.27 4.10; Si 1.44 1.00 4.83; Si 8.31 9.84 4.23; Si 8.37 5.30 3.16; Ti 1.93 9.36 6.38; Ti 10.18 2.28 3.93; Ti 8.56 9.60 9.26; Ti 9.18 8.27 1.97; Ti 4.16 3.36 10.87; Ti 7.40 10.07 6.58; Ti 4.34 11.47 10.99; Ti 2.80 3.51 5.63; Ti 8.47 11.31 2.01; Ti 10.24 10.92 5.69; Ti 10.24 8.55 7.11; Ti 9.42 7.46 4.78; Ti 8.41 4.25 5.85; Ti 9.56 5.98 7.77; Ti 0.28 10.59 8.38; Ti 3.22 8.49 1.01; Ti 10.06 0.74 10.45; Ti 7.46 7.00 9.53; Ti 0.95 6.87 1.54; Ti 1.23 7.12 4.77; Ti 0.27 9.59 3.29; Ti 8.97 3.08 9.34; Ti 5.62 1.27 7.95; Ti 8.22 0.99 7.45; Ti 0.93 9.80 0.57; Ti 6.45 8.16 3.38; Ti 10.68 2.22 6.89; Ti 1.22 2.60 0.57; Ti 3.49 3.22 8.38; Ti 0.82 4.15 8.84; Ti 3.21 4.91 2.77; Ti 9.36 2.90 1.31; Ti 2.74 8.98 9.26; Ti 3.97 2.01 2.90; Ti 4.49 8.55 5.66; Ti 5.91 10.96 2.81; Ti 9.70 5.58 10.73; Ti 7.65 1.06 4.49; Ti 6.61 4.25 8.40; Ti 5.60 2.80 5.51; Ti 0.43 4.61 5.77; Ti 5.30 9.70 8.30; Ti 1.82 6.67 7.65; Ti 6.87 2.97 2.60; Ti 2.86 0.49 7.35; Ti 11.00 8.09 9.85; Ti 4.72 0.24 5.31; Ti 6.73 4.56 0.26; Ti 3.25 10.49 3.28; Ti 6.61 1.78 10.57"}, {"lattice": [[11.032, 0.046, 0.232], [0.046, 11.028, -0.014], [0.233, -0.015, 11.097]], "atoms": "N 2.32 0.10 1.89; N 1.69 1.65 5.23; N 9.11 1.83 9.49; N 0.83 9.07 0.46; N 2.61 7.72 4.00; N 10.36 0.09 6.15; N 8.05 10.85 7.53; N 4.36 8.60 10.17; N 9.99 9.86 9.91; N 0.72 0.33 8.23; N 9.26 7.27 9.64; N 6.85 9.07 5.56; N 5.45 10.83 8.93; N 10.85 5.93 7.85; N 5.90 3.98 2.64; N 6.97 8.78 2.84; N 2.91 3.59 7.11; N 8.46 4.59 9.24; N 2.84 10.80 10.15; N 3.60 0.83 7.37; N 8.16 6.42 7.02; N 4.16 8.92 1.87; N 4.41 1.51 0.52; N 9.39 7.63 1.48; N 6.89 2.77 7.63; N 10.02 8.56 7.09; N 2.05 9.93 5.53; N 8.83 3.35 5.87; N 11.00 2.83 7.57; N 1.94 8.71 8.05; N 4.74 3.05 9.28; N 4.99 4.03 5.49; N 9.23 10.38 1.90; N 4.60 8.48 7.20; N 4.36 10.40 4.01; N 0.05 0.96 0.05; N 3.19 6.06 9.25; N 8.56 2.07 1.30; N 3.27 5.11 3.43; N 1.58 3.01 1.57; N 6.54 6.47 4.84; N 3.74 2.08 3.59; N 6.27 0.93 2.76; N 6.64 3.31 11.02; N 0.73 6.61 10.17; N 10.73 1.39 3.32; N 6.14 5.94 10.27; N 0.56 9.46 3.25; N 7.25 0.10 10.87; N 2.29 6.36 6.46; N 6.84 8.38 8.72; N 2.19 6.40 1.24; N 9.02 8.19 4.16; N 2.18 2.25 9.48; N 5.78 5.67 7.69; N 5.68 1.06 5.63; N 5.40 6.62 2.10; N 0.91 4.26 4.98; N 10.61 3.79 10.93; N 8.17 0.21 4.66; Si 10.22 6.80 4.40; Si 9.68 4.87 3.13; Si 8.71 8.86 2.50; Si 7.27 7.91 4.33; Si 8.15 3.53 4.24; Si 4.87 3.13 11.10; Si 8.72 5.95 1.33; Si 9.83 6.83 6.76; Si 5.80 8.33 1.57; Si 2.16 5.86 10.73; Ti 3.71 9.60 8.70; Ti 1.74 1.76 3.07; Ti 1.92 5.97 4.58; Ti 6.93 4.72 6.19; Ti 7.63 1.58 6.05; Ti 2.68 9.58 3.44; Ti 0.28 10.73 1.75; Ti 6.25 9.88 7.36; Ti 4.02 5.28 6.91; Ti 8.87 8.95 8.68; Ti 6.34 7.38 6.69; Ti 2.10 1.41 0.29; Ti 5.65 2.60 4.03; Ti 8.68 3.30 10.76; Ti 2.94 8.24 6.16; Ti 3.51 0.61 5.36; Ti 1.88 1.81 7.37; Ti 8.97 3.26 7.83; Ti 0.79 7.92 2.16; Ti 7.17 1.00 8.96; Ti 4.25 0.66 2.41; Ti 10.61 2.63 1.48; Ti 10.89 2.72 5.58; Ti 3.51 7.13 2.42; Ti 0.65 9.79 7.01; Ti 4.90 2.48 6.97; Ti 1.58 6.84 8.30; Ti 2.98 3.97 9.13; Ti 10.31 5.42 9.78; Ti 1.10 4.57 6.91; Ti 10.46 8.09 10.90; Ti 6.26 10.71 4.32; Ti 11.23 2.32 9.69; Ti 2.84 4.38 1.57; Ti 2.80 9.52 0.57; Ti 6.61 1.54 0.98; Ti 9.81 0.69 7.93; Ti 4.98 6.98 9.21; Ti 8.76 0.98 3.02; Ti 7.72 6.42 8.96; Ti 8.82 9.88 5.90; Ti 6.18 5.23 1.03; Ti 0.63 10.96 4.55; Ti 2.97 3.41 4.96; Ti 5.25 5.31 3.81; Ti 6.20 9.51 10.21; Ti 0.88 10.42 9.97; Ti 3.98 1.18 9.31; Ti 9.28 0.39 11.11; Ti 6.38 4.14 9.03"}, {"lattice": [[10.92, -0.063, -0.166], [-0.059, 11.102, -0.22], [-0.171, -0.229, 10.987]], "atoms": "N 4.36 7.52 6.46; N 3.91 0.84 1.74; N 10.45 4.92 6.66; N 6.46 7.06 4.65; N 6.88 8.93 8.06; N 4.72 1.29 9.52; N 9.20 6.69 8.67; N 4.51 4.62 8.96; N 5.30 1.74 6.68; N 9.71 3.72 1.15; N 0.32 9.97 0.95; N 6.35 9.79 5.61; N 6.52 5.83 7.38; N 4.81 4.64 5.57; N 10.09 2.07 3.68; N 2.80 6.07 10.41; N 0.32 4.85 9.75; N 6.55 0.44 0.55; N 4.41 7.74 9.21; N 4.93 3.53 1.35; N 0.47 10.61 7.85; N 0.25 7.64 6.70; N 7.70 2.29 2.52; N 9.08 10.21 6.39; N 3.08 3.38 3.56; N 4.30 9.42 0.83; N 9.35 6.87 3.24; N 2.32 10.45 9.99; N 6.13 10.70 2.84; N 8.46 3.96 8.55; N 4.31 8.60 3.75; N 0.94 7.85 9.65; N 5.64 2.34 4.04; N 10.16 6.68 0.67; N 6.69 2.95 10.30; N 9.50 0.79 1.43; N 7.63 5.73 0.02; N 2.69 1.05 7.82; N 1.35 5.09 1.56; N 9.82 1.99 6.76; N 4.10 5.88 2.65; N 3.78 0.19 4.86; N 7.56 0.59 8.16; N 1.29 1.71 2.14; N 2.15 7.87 1.38; N 9.40 10.00 9.44; N 6.86 4.89 2.62; N 0.20 1.94 9.54; N 9.27 9.98 3.29; N 0.74 0.51 5.13; N 1.87 10.19 2.98; N 8.05 8.74 0.03; N 2.28 5.78 7.57; N 2.18 2.84 5.93; N 6.37 7.78 1.93; N 0.40 4.60 4.26; N 2.14 9.45 5.91; N 4.44 10.22 7.63; N 2.29 6.34 4.90; N 2.52 3.14 10.76; Si 2.11 10.66 4.65; Si 7.43 2.58 4.29; Si 9.39 2.34 2.11; Si 7.42 10.25 6.92; Si 4.43 0.88 7.86; Si 10.13 8.46 3.53; Si 1.02 8.87 2.17; Si 6.60 4.46 5.94; Si 5.27 9.22 8.86; Si 4.50 6.20 10.03; Ti 1.45 4.62 6.14; Ti 8.38 8.37 9.19; Ti 2.37 10.27 7.86; Ti 9.47 0.68 5.21; Ti 6.37 9.54 0.89; Ti 7.77 5.81 4.02; Ti 4.45 5.70 7.25; Ti 9.27 5.29 10.11; Ti 4.26 9.39 5.67; Ti 3.33 5.07 0.96; Ti 6.63 4.73 9.32; Ti 6.34 8.81 3.68; Ti 4.08 2.74 5.45; Ti 4.14 10.42 2.80; Ti 10.51 6.31 5.09; Ti 6.33 7.65 6.46; Ti 10.46 5.29 2.21; Ti 4.65 3.13 10.35; Ti 7.75 2.37 7.08; Ti -0.01 9.41 6.27; Ti 5.82 0.54 4.98; Ti 0.67 3.66 0.15; Ti 4.13 7.82 1.97; Ti 2.31 7.40 6.39; Ti 0.46 9.67 9.75; Ti 8.06 0.12 2.79; Ti 3.03 2.55 1.72; Ti 8.53 5.43 7.26; Ti 2.39 4.61 9.18; Ti 2.81 8.32 10.45; Ti 5.93 5.97 1.20; Ti 6.64 1.11 9.89; Ti 9.81 3.50 5.20; Ti 5.07 4.16 3.27; Ti 4.40 6.71 4.54; Ti 1.22 2.60 4.13; Ti 0.98 1.57 6.89; Ti 2.09 0.06 1.24; Ti 10.34 3.39 8.20; Ti 9.70 0.35 8.20; Ti 8.36 7.17 1.19; Ti 2.03 1.45 9.76; Ti 0.24 6.42 8.30; Ti 9.39 10.23 0.36; Ti 4.49 0.03 -0.05; Ti 7.52 3.88 1.07; Ti 2.21 5.15 3.39; Ti 1.06 6.61 0.14; Ti 0.10 0.37 2.97; Ti 5.74 1.54 2.05"}], "run_times": ["r²SCAN relaxations of a host's cell, and its pressures in PBEsol and RPBE, in the DFT code, 2 runs (120 atoms): 60 s each on one H200.", "r²SCAN relaxations of a host's cell, and its pressures in PBEsol and RPBE, in the DFT code, 2 runs (120 atoms): 47 to 58 s each on one H100.", "a search for open vacancies on the learned potential PET-MAD-S 1.6, 3 runs (120 atoms): 1,938 to 2,102 s each on 8 vCPUs (AMD EPYC).", "a search for paths on the learned potential PET-MAD-S 1.6, 3 runs (119 atoms): 2,107 to 3,082 s each on 4 vCPUs (AMD EPYC).", "r²SCAN relaxations and elastic bands in the DFT code, for a hop into a vacancy (119 atoms): 32 s on one H100.", "r²SCAN relaxations and elastic bands in the DFT code, for a hop into a vacancy, 11 runs (119 atoms): 26 to 82 s each on one H200.", "searches for lower electronic states, and single points in r²SCAN, PBEsol and RPBE, in the DFT code (120 atoms): 41 s on one H100.", "searches for lower electronic states, and single points in r²SCAN, PBEsol and RPBE, in the DFT code, 2 runs (120 atoms): 40 to 43 s each on one H200.", "r²SCAN relaxations at two volumes in the DFT code (120 atoms): 14 s on one H200."]}